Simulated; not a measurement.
{"material": "P-3m1 Ca(OH)₂(0001) on Im-3m Mo(110)", "what": "A dielectric film's permittivity, and the inverse capacitance of its ideal interface, calculated in r²SCAN+rVV10", "check_against_measurements": "The interface capacitance from this method failed its check against measurements, so it is only an ideal, abrupt interface's and shouldn't be taken for a real device's. On six measured capacitors it did worse than guessing, being about 60 m²/F too low for two of amorphous Al₂O₃, for which sapphire stood in, and from 7 too low to 9 too high for the others. The permittivities were far better than guessing, but also missed the bars that were set beforehand: the static one through a few crystals with soft modes, and the electronic one narrowly.", "cell": {"method": "Both lattices are from r²SCAN+rVV10 in VASP, and the electrode is strained to fit the film. This is the pair's smallest fit, whose faces needn't be those that would grow. The learned potential PET-MAD, with D3's dispersion, relaxed 32 placings and chose the endings and how the two lie. r²SCAN+rVV10 in our DFT code then relaxed the stack to 0.01 eV/Å, within any symmetry that it nearly had, and with the electrode's last 3 Å held where that potential left it. The DFT runs have no spin. It wasn't searched for unstable modes, and nothing tests whether the two would react.", "film": {"bulk_lattice_lengths_A": [3.573, 3.573, 4.729], "atoms": 125, "thickness_between_outer_atoms_A": 23.1, "plane_at_the_interface_before_relaxing": "5 H"}, "electrode": {"bulk_lattice_lengths_A": [3.149, 3.149, 3.149], "atoms": 40, "thickness_between_outer_atoms_A": 9.0, "plane_at_the_interface_before_relaxing": "8 Mo", "strain_in_the_plane": "+0.3% and −1.7%"}, "shortest_distance_across": "2.31 Å, from the electrode's Mo to the film's H"}, "definitions": "The permittivity is along the film's normal. For a film of thickness t, 1/C per area is t/(ε ε₀) plus this one interface's inverse capacitance, and a capacitor's other interface adds its own. t counts from where the film would begin if all its atoms had the density of its middle, and each Å by which that plane is moved into the film adds 11.29/ε m²/F. A negative value only means that the film acts thinner than t. The added oxide thickness is the same quantity in Å of SiO₂. The electrode's imperfect screening is included. A small part of that, the Fermi level's rise within its bands, was worked out from its levels outside the program. Here t counts from 1.36 Å above the electrode's highest atom. Our DFT code's own output counts t from the input's dielectric_boundary, midway between the two sides, and lacks that small part, so it prints another value.", "with_relaxed_ions": {"method": "r²SCAN+rVV10, on 5×3 k-points with 0.15 eV of Gaussian smearing. A charged sheet over the film draws in 3×10¹² electrons per cm², and the values come from a straight line through the potential's change in the film. The ions relax in its field, at 0 K, with the film free along its normal and in shear but clamped in its plane. Constant forces cancel those that the first relaxation left.", "program": "Our DFT code (PAW, 500 eV)", "known_error": "The permittivity was a median of 4% from measurements at room temperature, on 39 crystals, but four of the five measured above 30 came out 18 to 110% too high. The inverse capacitance failed its check, and in trials on about 40 stacks a thicker film, a tighter relaxation or an electrode's finer k-mesh moved it by up to 0.8 m²/F, but for one that then fell into another structure.", "warnings": ["Some of these results are doubtful; see the notes after them."], "errors_from_the_lines_bend_and_any_leak_alone": {"permittivity": 0.05, "inverse_capacitance_m2_per_F": 0.4}, "static_permittivity": 4.32, "inverse_interface_capacitance_m2_per_F": -6.5, "added_oxide_thickness_A": -2.2, "notes_on_the_results": {"warnings": ["The gate stack's results may be inaccurate because the permittivity varies by 1.1% near the middle of the film. Use a thicker film of one material."]}}, "with_frozen_ions": {"method": "r²SCAN+rVV10, on 5×3 k-points with 0.15 eV of Gaussian smearing. A charged sheet over the film draws in 3×10¹² electrons per cm², and the values come from a straight line through the potential's change in the film. The ions are frozen.", "program": "Our DFT code (PAW, 500 eV)", "known_error": "The permittivity was 5% too high on average, against 36 measured crystals. This inverse capacitance wasn't compared with measurements. A k-mesh twice as fine moved it by up to 0.3 m²/F on ten electrodes. VASP repeated it within 0.5 on five of the six stacks that had a value in both codes.", "warnings": ["Some of these results are doubtful; see the notes after them."], "errors_from_the_lines_bend_and_any_leak_alone": {"permittivity": 0.006, "inverse_capacitance_m2_per_F": 0.1}, "electronic_permittivity": 2.49, "inverse_interface_capacitance_m2_per_F": -2.0, "added_oxide_thickness_A": -0.7, "notes_on_the_results": {"warnings": ["The gate stack's results may be far off because 0.4% of the carriers leaked into the film. Try fewer carriers or a smaller smearing width. If the film atoms closest to the channel are conducting, move dielectric_boundary past them."]}}, "bulk_crystal": {"method": "The dielectric response of the film's bulk crystal in r²SCAN+rVV10, along the film's normal, at 0 K and in a fixed cell", "program": "our DFT code", "known_error": "Against measurements, the electronic value was 5% too high on average (41 crystals). The static one was a median of 5% off (43), but up to 60% too high where a mode is soft, and over three times too high in rutile.", "warnings": ["Some of these results are doubtful; see the notes after them."], "pressure_at_this_lattice_GPa": 0.1, "static_permittivity": 4.34, "electronic_permittivity": 2.49, "notes_on_the_results": {"warnings": ["The static dielectric tensor may be off by 0.2% because a polar mode is soft. Rerun with .accuracy('high') and without any SCF tolerance, then compare the two tensors."]}}, "structure": {"about": "As relaxed above. The first 125 atoms are the film's.", "cell_in_the_plane_A": [[0.0, 6.188], [-8.932, -3.094]], "symbols": "H O Ca O H H O Ca O H H O Ca O H H O Ca O H H O Ca O H H O Ca O H H O Ca O H H O Ca O H H O Ca O H H O Ca O H H O Ca O H H O Ca O H H O Ca O H H O Ca O H H O Ca O H H O Ca O H H O Ca O H H O Ca O H H O Ca O H H O Ca O H H O Ca O H H O Ca O H H O Ca O H H O Ca O H H O Ca O H Mo Mo Mo Mo Mo Mo Mo Mo Mo Mo Mo Mo Mo Mo Mo Mo Mo Mo Mo Mo Mo Mo Mo Mo Mo Mo Mo Mo Mo Mo Mo Mo Mo Mo Mo Mo Mo Mo Mo Mo", "positions_A": "-5.34 1.22 39.84; -5.34 1.21 38.88; -7.13 0.18 37.76; -7.13 2.24 36.60; -7.14 2.22 35.64; -5.34 1.23 35.09; -5.34 1.21 34.13; -7.13 0.18 32.99; -7.13 2.24 31.84; -7.15 2.21 30.88; -5.34 1.25 30.33; -5.35 1.22 29.37; -7.13 0.18 28.24; -7.13 2.24 27.08; -7.17 2.20 26.12; -5.34 1.28 25.57; -5.35 1.22 24.61; -7.13 0.18 23.49; -7.13 2.25 22.30; -7.36 2.07 21.38; -5.36 1.74 20.67; -5.35 1.43 19.76; -7.10 0.18 18.92; -7.42 2.19 17.26; -7.91 1.40 16.96; -1.76 1.21 39.84; -1.77 1.21 38.88; -3.56 0.18 37.75; -3.56 2.24 36.60; -3.53 2.22 35.64; -1.74 1.21 35.09; -1.77 1.21 34.13; -3.56 0.18 32.99; -3.56 2.24 31.84; -3.53 2.22 30.88; -1.73 1.21 30.33; -1.77 1.21 29.37; -3.56 0.18 28.23; -3.56 2.24 27.08; -3.51 2.21 26.12; -1.70 1.23 25.57; -1.77 1.22 24.61; -3.57 0.18 23.49; -3.57 2.25 22.31; -3.36 2.08 21.38; -1.54 1.37 20.88; -1.80 1.29 19.95; -3.60 0.18 18.92; -3.28 2.20 17.27; -2.79 1.41 16.96; -3.56 4.29 39.84; -3.56 4.30 38.88; -5.34 3.27 37.74; -5.34 -0.85 36.61; -5.35 -0.83 35.64; -3.58 4.29 35.09; -3.56 4.30 34.12; -5.34 3.27 32.97; -5.34 -0.85 31.84; -5.35 -0.82 30.88; -3.59 4.28 30.33; -3.56 4.30 29.36; -5.35 3.27 28.21; -5.35 -0.85 27.09; -5.35 -0.80 26.12; -3.62 4.26 25.57; -3.57 4.30 24.60; -5.35 3.27 23.43; -5.35 -0.84 22.34; -5.35 -0.82 21.38; -3.81 3.93 20.67; -3.67 4.22 19.76; -5.35 3.26 18.25; -5.35 -0.69 17.73; -5.35 -0.57 16.75; -7.13 -1.90 39.84; -7.13 -1.89 38.88; -8.92 3.27 37.75; -8.92 -0.85 36.61; 0.04 2.25 35.64; -7.12 -1.91 35.09; -7.13 -1.89 34.12; 0.01 0.18 32.98; 0.01 2.24 31.84; 0.05 2.26 30.88; -7.12 -1.91 30.33; -7.13 -1.89 29.36; 0.01 0.18 28.22; 0.01 2.24 27.08; 0.07 2.26 26.12; -7.09 -1.93 25.57; -7.13 -1.89 24.60; 0.02 0.19 23.46; 0.00 2.25 22.33; -8.75 -0.76 21.39; -6.89 3.93 20.67; -7.03 -1.97 19.76; 0.00 0.26 18.72; -8.84 -0.71 17.76; -0.12 2.35 16.79; -8.92 1.21 39.84; -8.92 1.21 38.88; -1.77 3.27 37.75; -1.77 5.33 36.60; -1.80 5.34 35.64; -0.01 4.31 35.09; 0.01 4.30 34.13; -1.77 3.27 32.98; -1.77 5.33 31.84; -1.81 5.34 30.88; -0.02 4.32 30.33; 0.01 4.31 29.37; -1.77 3.27 28.22; -1.77 5.34 27.08; -1.84 5.35 26.12; -0.06 4.33 25.57; 0.01 4.31 24.61; -1.78 3.28 23.47; -1.76 5.34 22.33; -1.95 5.42 21.39; -0.24 4.47 20.88; -8.89 1.29 19.96; -1.76 3.36 18.73; -1.86 5.48 17.76; -1.65 5.45 16.79; -5.35 0.98 6.00; -5.35 -0.57 8.14; -5.35 0.97 10.38; -5.35 -0.57 12.60; -5.35 0.97 14.70; -3.12 -0.57 6.00; -3.12 4.07 8.14; -3.11 -0.57 10.38; -3.12 4.08 12.61; -3.12 -0.59 14.75; -7.59 -0.57 6.00; -7.59 -2.12 8.14; -7.59 -0.57 10.38; -7.58 -2.11 12.61; -7.59 -0.59 14.75; -5.35 4.07 6.00; -5.35 2.52 8.14; -5.35 4.07 10.37; -5.35 2.52 12.63; -5.35 4.08 14.69; -3.12 2.53 6.00; -3.12 0.98 8.14; -3.12 2.52 10.38; -3.12 0.98 12.62; -3.16 2.52 14.97; -0.89 0.98 6.00; -0.89 5.62 8.14; -0.89 0.97 10.38; -0.86 5.61 12.63; -0.89 0.95 14.71; -7.59 2.53 6.00; -7.59 0.98 8.14; -7.58 2.52 10.38; -7.58 0.98 12.62; -7.55 2.53 14.97; -0.89 4.07 6.00; -0.89 2.52 8.14; -0.89 4.07 10.38; -0.91 2.52 12.63; -0.89 4.04 14.71"}, "run_times": ["structure search with the learned potential PET-MAD and D3 (165 atoms): 626 s on 16 vCPUs (AMD EPYC).", "r²SCAN+rVV10 relaxation of the stack in our DFT code (165 atoms): 552 s on 16 vCPUs (AMD EPYC).", "r²SCAN+rVV10 gating of the stack with frozen ions in our DFT code (165 atoms): 1,072 s on 16 vCPUs (AMD EPYC).", "r²SCAN+rVV10 gating of the stack with relaxed ions in our DFT code (165 atoms): 1,626 s on 32 vCPUs (AMD EPYC).", "r²SCAN+rVV10 dielectric response of the bulk crystal in our DFT code (5 atoms): 19 s on 16 vCPUs (AMD EPYC)."]}